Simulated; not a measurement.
{"formula": "TiNi3", "space_group": "P6_3/mmc", "property": "relaxed structure and ground state", "method": {"name": "r²SCAN0", "program": "dft", "in_general": "The crystal is relaxed with density functional theory in a plane-wave PAW code, using r²SCAN0, a hybrid of r²SCAN with a quarter of exact exchange, with spin. DFT starts from a learned potential's guess (PET-MAD or PET-OMat) where that lies near the starting structure, and from the starting structure too where the guess goes far. A few collinear magnetic orders are tried wherever a moment survives, and the relaxation keeps the starting symmetry unless such an order lowers it. All this is at 0 K, for perfectly ordered crystals, without zero-point energy, spin–orbit coupling, a Hubbard U or long-range dispersion forces. Here r²SCAN relaxes each crystal first and searches its magnetic orders. r²SCAN0 then relaxes it again on a coarser k-mesh, and its energy is corrected to the usual mesh by the change that r²SCAN shows between the two. In HSE06, where we tested it, that leaves an error of about 2 meV per atom in an insulator, and up to 20 in a metal. Where both functionals give a crystal no moments and a gap of over 0.15 eV, and r²SCAN shows that the coarser mesh displaces its structure, that is corrected in the same way.", "caveats": ["Elemental Ni's magnetic order and energy are in doubt, since its d orbitals have several states. In our tests in HSE06, a ferromagnet of lower symmetry lay 0.05 eV per atom below the cubic one that was compared."]}, "notes": ["r²SCAN0 began from r²SCAN's result, and ran on a coarser k-mesh. Its energy is corrected to the usual mesh by the change that r²SCAN shows between the two, which in a metal leaves it uncertain by 5 to 20 meV per atom.", "Elemental Ni's magnetic order and energy are in doubt, since its d orbitals have several states. In our tests in HSE06, a ferromagnet of lower symmetry lay 0.05 eV per atom below the cubic one that was compared."], "structure": {"cell": {"a": 5.004, "c": 8.186}, "sites": [["Ti", "2a", 0, 0, 0], ["Ti", "2c", "1/3", "2/3", 0.25], ["Ni", "6g", 0.5, 0, 0], ["Ni", "6h", 0.8284, 0.6568, 0.25]], "relaxed_in": "r²SCAN0", "starting_structure": "a measured one from the Crystallography Open Database", "before_relaxation": {"space_group": "P6_3/mmc", "cell": {"a": 5.096, "c": 8.304}, "sites": [["Ti", "2a", 0, 0, 0], ["Ti", "2c", "1/3", "2/3", 0.25], ["Ni", "6g", 0.5, 0, 0], ["Ni", "6h", 0.8334, 0.6668, 0.25]]}}, "values": {"volume_Å3_per_atom": 11.09, "density_g_per_cm3": 8.38, "band_gap_eV": 0.0, "magnetic_order": "none"}, "measured": ["Measured at an unlisted temperature: a = 5.096 Å and c = 8.304 Å (Zeitschrift für Kristallographie 101, 78, 1939; COD 1010452). Cells that old were often given in kX units, and so may be 0.2% too short. The relaxed volume is 5.0% smaller. In the measured cell, the relaxed fractional coordinates put every atom within 0.05 Å of its measured place."], "notes_on_the_results": {"notes": ["Relaxed TiNi₃: space group P6_3/mmc, 16 atoms in the primitive cell, 11.09 Å³ per atom, 8.38 g/cm³", "Neighbours: Ti1 has 12 Ni (6 at 2.50 and 6 at 2.53 Å) [cuboctahedron]. Ti2 has 12 Ni at 2.50 Å [anticuboctahedron]. Ni1 has 8 Ni (4 at 2.49 and 4 at 2.50 Å) and 4 Ti at 2.50 Å [cuboctahedron]. Ni2 has 8 Ni (2 at 2.43, 4 at 2.49 and 2 at 2.58 Å) and 4 Ti (2 at 2.50 and 2 at 2.53 Å) [anticuboctahedron]. The shortest Ti–Ti distance is 3.54 Å.", "Formation energy: −0.281 eV per atom, from ω-Ti (space group P6/mmm; r²SCAN0 puts this form 25 meV per atom lower than hcp Ti) and fcc Ni (space group Fm-3m, antiferromagnetic in the lowest state that our search found in r²SCAN0, unlike the real metal).", "Magnetism: no moments. No lower state with moments came from a search in r²SCAN, or from a start with high spins in r²SCAN0.", "r²SCAN had relaxed the crystal to 11.38 Å³ per atom.", "Band gap (r²SCAN0): none, so it is a metal."]}, "run_times": {"this_calculation": ["r²SCAN single point, 7 runs (16 atoms): from 9 s (245 k-points, light settings) to 56 s (600 k-points) on 4 vCPUs, summing to 2.5 min.", "r²SCAN relaxation (16 atoms, 320 k-points, 5 steps): 9 s on 16 vCPUs (Intel Xeon).", "r²SCAN0 single point (16 atoms, 75 k-points): 73 s on 16 vCPUs (AMD EPYC).", "r²SCAN0 single point, 2 runs (16 atoms, 75 k-points, spin-polarised): 5.1 to 6.6 min each on 32 vCPUs.", "r²SCAN0 relaxation (16 atoms, 75 k-points, 5 steps): 3.3 min on 16 vCPUs (AMD EPYC).", "Together these used 7.6 vCPU-hours."]}}